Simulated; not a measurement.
{"formula": "DyFeO3", "space_group": "Pnma", "property": "the electronic and static permittivities, Born charges and optical vibrations at Γ", "method": {"name": "the dielectric response, starting from the crystal as relaxed in r²SCAN+D4", "program": "our DFT code", "run_in": "r²SCAN+D4, with HSE06's ε∞", "as_run": ["Our DFT code calculated the vibrations at Γ and the Born charges in r²SCAN+D4, from the forces and the Berry phases with atoms moved, for the relaxed crystal, in its magnetic order. Perturbation theory here doesn't take that functional with spin, so the electronic permittivity is HSE06's, on the same structure. In our tests HSE06's electronic permittivity was 5% below the measured one in MnO, and 7 to 25% below PBEsol+U's in four oxides."], "by_quantity": ["birefringence: HSE06, on the structure from r²SCAN+D4, of the electrons alone, at long wavelengths; in size", "electronic permittivity: HSE06, on the structure from r²SCAN+D4", "refractive index: HSE06, on the structure from r²SCAN+D4, of the electrons alone, at long wavelengths"], "in_general": "Perturbation theory gives the electronic permittivity and, except in most magnets, the Born charges. Where it can't take the ground state's functional, another stands in. Harmonic vibrations give the ions' part. Against measurements, r²SCAN's electronic permittivity was typically 5% off (HSE06's 2%), at worst 31% high or 66% low, and the top frequency 3%. Across 120 crystals, r²SCAN's static permittivity was typically 4% off below 20, and 21% above. Our DFT code gives the electrons' response and force constants. A repeat uses VASP. Our own scripts take slopes where runs give only forces or Berry phases, impose symmetry and sum rules, find the modes, and apply Gonze and Lee's formulas.", "caveats": ["Our PAW files hold the 4f electrons of Dy in the core, as those of a trivalent ion, so its 4f moments and levels are left out unless a method treats that shell by name."]}, "notes": ["Our DFT code calculated the vibrations at Γ and the Born charges in r²SCAN+D4, from the forces and the Berry phases with atoms moved, for the relaxed crystal, in its magnetic order. Perturbation theory here doesn't take that functional with spin, so the electronic permittivity is HSE06's, on the same structure. In our tests HSE06's electronic permittivity was 5% below the measured one in MnO, and 7 to 25% below PBEsol+U's in four oxides."], "structure": {"cell": {"a": 5.589, "b": 7.57, "c": 5.244}, "sites": [["Dy", "4c", 0.0711, 0.25, 0.4801], ["Fe", "4a", 0, 0, 0], ["O", "4c", 0.4612, 0.25, 0.612], ["O", "8d", 0.1951, 0.5573, 0.6924]], "relaxed_in": "r²SCAN+D4", "starting_structure": "a measured one from the Crystallography Open Database"}, "values": {"electronic_permittivity": "4.99 (in HSE06, on the structure from r²SCAN+D4)", "static_permittivity": 27.6, "refractive_index": "2.234 (in HSE06, on the structure from r²SCAN+D4)", "birefringence": "0.051 (in HSE06, on the structure from r²SCAN+D4)", "lowest_optical_vibration_at_Γ_in_cm⁻¹": "79 (in r²SCAN+D4)", "highest_vibration_at_Γ_without_the_longitudinal_shift_in_cm⁻¹": "634 (in r²SCAN+D4)", "highest_vibration_at_Γ_with_the_longitudinal_shift_in_cm⁻¹": 687}, "notes_on_the_results": {"notes": ["Electronic permittivity ε∞, with the ions held: 5.11 along a, 4.88 along b and 4.98 along c, with a mean of 4.99. Well below the gap and above the vibrations, the mean gives a refractive index of 2.234, and the birefringence is 0.051.", "Born charges in e, as means over directions: Dy +3.87, Fe +4.32, O1 −2.74 (principal values −3.42, −2.82 and −1.99), O2 −2.72 (principal values −3.56, −2.41 and −2.20).", "Static permittivity, with the ions free and the cell held: 26.8 along a, 27.9 along b and 28.0 along c, with a mean of 27.6. Of the 22.6 that the ions add to the mean, 3.87 comes from the vibration at 238 cm⁻¹ (kinetic energy 63% Fe and 34% O), 3.49 from that at 235 cm⁻¹ (59% O and 36% Fe) and 3.14 from that at 308 cm⁻¹ (54% Fe and 44% O). The lowest vibration that adds 0.1 or more is at 110 cm⁻¹ (78% Dy and 19% Fe), and adds 0.12. The polar vibrations' mean frequency, weighted by what each adds and taken over inverse squares, is 230 cm⁻¹.", "Optical vibrations at Γ, without the longitudinal shift, run from 79 to 634 cm⁻¹, and number 57. The lowest one's kinetic energy is 80% Dy and 11% O, and the highest one's 100% O. With the field that a long polar wave brings, the highest frequency in any direction is 687 cm⁻¹, and that vibration's kinetic energy is 81% O and 15% Fe.", "For comparison, the crystal was relaxed again and calculated wholly in PBEsol, with a U of 3.5 eV on Fe, without dispersion forces. Its volume there is 0.3% larger. That gives a mean electronic permittivity of 6.42 and a static one of 26.6, with the lowest vibration at 75 cm⁻¹."]}, "run_times": {"this_calculation": ["Our DFT code, r²SCAN+D4 finite-difference Γ-point phonons with their ground state (20 atoms, 72 k-points, spin-polarised): 8.1 min on 16 vCPUs (AMD EPYC).", "Our DFT code, r²SCAN+D4 single point with Berry-phase polarisation, 18 runs (20 atoms, 144 k-points, spin-polarised): 47 s to 2.6 min each on 16 vCPUs, summing to 32 min.", "Our DFT code, HSE06 single point (20 atoms, 24 k-points, spin-polarised): 1.8 min on 16 vCPUs (AMD EPYC).", "Our DFT code, HSE06 DFPT permittivity and Born charges with their ground state (20 atoms, 24 k-points, spin-polarised): 8.7 min on 32 vCPUs (AMD EPYC).", "Our DFT code, PBEsol+U single point (20 atoms, 54 k-points, spin-polarised): 41 s on 4 vCPUs (Intel Xeon).", "Our DFT code, PBEsol+U single point (20 atoms, 180 k-points, spin-polarised): 20 s on 16 vCPUs (AMD EPYC).", "Our DFT code, PBEsol+U relaxation (20 atoms, 54 k-points, spin-polarised, 7 steps): 24 s on 16 vCPUs (AMD EPYC).", "Our DFT code, PBEsol+U single point with band energies, 2 runs (20 atoms, 180 k-points, spin-polarised): 32 s (bands at 5 k-points) and 43 s (bands at 102 k-points) on 16 vCPUs (Intel Xeon).", "Our DFT code, PBEsol+U DFPT Γ-point phonons, permittivity and Born charges with their ground state (20 atoms, 72 k-points, 288-point k-mesh for the field's response in a reduced basis, spin-polarised): 23 min on 16 vCPUs (Intel Xeon).", "Together these used 22 vCPU-hours."]}}